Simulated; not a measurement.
{"film": "amorphous GeSe₂", "gas": "Ne", "method": "Plane-wave PAW DFT in VASP 6.6.1, at Γ, in fixed periodic cells with one neutral molecule or atom of the gas. The learned potential PET-MAD-S 1.6, with D3, proposed the sites and paths, and chose the optimiser's steps. Any structure here was then relaxed on r²SCAN+rVV10's own forces, with a cutoff of 400 eV and VASP's standard PAW datasets for most non-metals. Those settings also gave the vibrations, and leave multiple bonds such as N₂'s about 1% too long. Energies are single points at those structures, with more accurate datasets and a cutoff of 600 eV, in r²SCAN+rVV10, rev-vdW-DF2, PBE0-D3(BJ) and r²SCAN. The last lacks long-range dispersion, and any of them may prefer another site or path than the first's. Spin is assumed to be absent. Energies have no zero-point or thermal term, unless they say so.", "cells": "The film is modelled by 6 periodic cells, with no surface, which were chosen from 10 for a low energy and a wide gap. First a learned NEP potential quenched them from the melt at a median of about 0.5 K/ps under 0.3 GPa, and the learned PET-MAD-S 1.6 annealed those. r²SCAN, in an earlier build of our DFT code, then aged each by keeping whichever of over 100 local disturbances lowered it, and r²SCAN+rVV10 relaxed it to zero stress. This case tried 5 of them, with their atoms relaxed again in VASP.", "check_against_measurements": "This case has no verdict of its own. r²SCAN+rVV10's medians, with zero-point energy, were compared with measurements by marks that were set beforehand. Plain, melt-quenched amorphous SiO₂ passes, against silica glass. For He, Ne, H₂, O₂, Ar and N₂ the barriers to diffusion are off by 0.11 eV (14%) on average, and the permeabilities, at 200 to 1,000 °C, by a factor of 5. With Kr too, the permeabilities' activation energies are off by 0.16 eV (19%). Ar's barriers are too high, and O₂'s and N₂'s too low. SiO₂ of ordinary density that was built by bond switching is too open: its permeabilities are about 30 times too high, and their activation energies just miss their mark of 25%. A looser set of four barriers to diffusion, whose real films may differ from these cells, is off by 44%, and misses its mark of 35%. He's in amorphous ZrSiO₄ is within 1%, and water's is too low by under 10% in SiO₂ and by about a quarter in porous SiCOH, but H₂'s in hydrogenated carbon is six times too high. Against membranes that probably have pores or defects, with no mark, the activation energies of He and H₂ in SiC:H are six to eight times too high, and in the most methylated SiCOH, He's is about 20% too high and CO₂'s a third of the measured one. So a deposited film may pass a gas far more easily than these cells do.", "known_errors": "These are of the barrier to permeation in r²SCAN+rVV10, with percentages of the values' mean size. A case's cells scatter by 0.42 eV (37%) on average, as a standard deviation, so a median of five is itself rough. In cells of 22 films, nearly all of light elements, eight k-points or single points in a second code (our DFT code) each moved it by under 0.01 eV (under 1%) on average. Relaxing at the final settings moved it by 0.02 eV (1%), mostly through one cell that fell by a fifth. In the learned potential, eight copies of the cell with one molecule lowered it by 0.04 eV (3%) on average, and by up to 0.12 eV, in the 20 that converged. A harder search from another seed gave the same value, to 0.03 eV, in 24 of 28 cells, a lower one in two, a higher one in one, and no path in one. ", "film_alone": {"atoms_in_a_cell": {"Ge": 34, "Se": 68}, "density_g_per_cm3": 4.17, "median_gap_at_Γ_eV": {"r²SCAN+rVV10": 1.17, "rev-vdW-DF2": 0.94, "PBE0-D3(BJ)": 2.36, "r²SCAN": 1.17}}, "definitions": "A cell's path is the lowest that was found on which the gas can go on without end, in any one direction, through the periodic film. A window is a narrow place between two voids, and a top is a maximum of the energy along a path. The barrier to permeation is the highest top's energy minus the free gas's, and is negative where the whole path lies below that. The barrier to diffusion is that top's energy minus the cell's lowest site's, for a gas that has come to equilibrium among the sites. The gas has to stay whole, with no new covalent bond, though it may bind to a metal's ion, and H₂O, NH₃, HF and H₂ to any cation. Nothing here includes pinholes, cracks, grain boundaries, pores wider than a cell or transport after a reaction, any of which can carry far more in a real film. The potential searched the windows, dropping any hop in which the gas reacts, and it alone shows that a path joins up. DFT converged those of its tops that could be the highest, and their rivals, and then relaxed to both sides of the highest. A ring is a loop of the film's bonds at that top. The gas is followed in straight lines from the top to the minima on both sides, and may cross the smallest ring well before or after the top, which counts only if that ring is still whole. A larger ring is also named if one was found around the gas at the top. A top's lowest vibration is taken for the one along the path, and is left out. The gas's vibrations are harmonic, with the film held. One whose force constant is negative or under 0.05 eV/Å² is listed as soft, and is raised to that wherever it's used. The film's strain energy is that of its atoms as they stand, with the gas taken away, minus the relaxed film's. Two of the film's atoms count as bonded up to 0.33 Å beyond their covalent radii's sum, but not a metal to a metal, Si or Ge, nor two cations that only share an edge. A bond is listed as broken or made only if their distance also changes by more than 0.5 Å.", "cells_with_a_value": 5, "median_barrier_to_permeation_eV": {"r²SCAN+rVV10": 0.31, "rev-vdW-DF2": 0.41, "PBE0-D3(BJ)": 0.39, "r²SCAN": 0.4}, "methods_with_dispersion_agree_on_that": {"on_the_sign": true, "spread_eV": 0.1, "as_a_percent_of_r²SCAN+rVV10's": 32}, "median_barrier_to_diffusion_eV": {"r²SCAN+rVV10": 0.44, "rev-vdW-DF2": 0.49, "PBE0-D3(BJ)": 0.47, "r²SCAN": 0.45}, "r²SCAN+rVV10's_medians_with_the_gas's_zero-point_energy_eV": {"permeation": 0.34, "diffusion": 0.45}, "rough_permeability": {"about": "By transition-state theory at each cell's highest top alone: (kT/h) × (q_top/q_gas) × exp(−E/kT) × L²/(3V) ÷ RT. E is the barrier to permeation with no zero-point energy, L the path's repeat and V the cell's volume. q_top is the partition function of the gas's vibrations there, less the lowest, and q_gas the free ideal gas's in a unit volume, both from the bottoms of their wells. Every method takes r²SCAN+rVV10's vibrations. For a dilute gas, the flux through a film is this times the difference in pressure, divided by the thickness. It leaves out other paths and tops, tunnelling, the film's own motion and any change in the film on heating. It's therefore uncertain by a power of ten at best, and by many where the barrier is high, the film is cold or the cells differ.", "median_log10_of_mol_per_m_s_Pa": {"25 °C": {"r²SCAN+rVV10": -19.3, "rev-vdW-DF2": -20.6, "PBE0-D3(BJ)": -20.5, "r²SCAN": -20.7}, "200 °C": {"r²SCAN+rVV10": -17.2, "rev-vdW-DF2": -18.0, "PBE0-D3(BJ)": -18.0, "r²SCAN": -18.1}, "400 °C": {"r²SCAN+rVV10": -16.1, "rev-vdW-DF2": -16.6, "PBE0-D3(BJ)": -16.6, "r²SCAN": -16.8}}, "r²SCAN+rVV10's_in_each_cell": {"25 °C": [-21.9, -19.3, -18.2, -19.7, -17.2], "200 °C": [-18.9, -17.2, -16.5, -17.4, -15.9], "400 °C": [-17.3, -16.1, -15.6, -16.2, -15.2]}}, "by_cell": {"cell 1": {"search": "The potential tried 84 windows and relaxed 49 hops among 36 sites, in 23,636 force calls. The path repeats after 14.3 Å. DFT was run at 2 of its 8 tops, and at 6 of rival paths.", "highest_top": {"energy_above_the_free_gas_eV": {"r²SCAN+rVV10": 0.47, "rev-vdW-DF2": 0.47, "PBE0-D3(BJ)": 0.55, "r²SCAN": 0.58}, "r²SCAN+rVV10": {"it_is": "the highest of a few structures that were relaxed across the path, as no saddle converged near the proposed one", "zero-point_energy_above_the_free_gas's_eV": 0.02, "gas's_wavenumbers_per_cm": [110, 200], "nearest_contacts_Å": "Ne···Se 2.75, Ne···Se 2.98, Ne···Se 3.02, Ne···Ge 3.16, Ne···Se 3.51, Ne···Se 3.62", "gas's_Bader_charge": -0.05, "from_its_centre_to_the_untouched_film's_nearest_atom_Å": 2.06, "film's_largest_move_Å": "Se 0.78", "film's_strain_energy_eV": 0.32, "film's_bonds_changed": "none", "film's_atoms_within_4_Å_of_that_centre": "Se -1.00 -0.37 2.53; Se -1.26 -0.43 -2.67; Se 2.57 0.85 -1.35; Ge 1.45 2.77 -0.45; Se 0.98 -3.32 0.58; Se -0.63 3.24 -1.49; Ge -0.75 2.00 2.97; Ge -0.31 1.68 -3.25; Se 1.11 3.09 1.88; Se -3.89 0.92 0.06"}}, "barrier_to_diffusion_eV": {"r²SCAN+rVV10": 0.61, "rev-vdW-DF2": 0.54, "PBE0-D3(BJ)": 0.61, "r²SCAN": 0.62}, "the_step_across_that_top_in_r²SCAN+rVV10": {"gas's_move_Å": 7.7, "film's_largest_move_Å": 0.6, "smallest_ring_found_that_the_gas_passes_through": "Ge₁₀Se₁₁", "top_above_the_minima_on_its_two_sides,_at_the_relaxations'_settings_eV": [0.12, 0.53]}}, "cell 2": {"search": "The potential tried 74 windows and relaxed 35 hops among 31 sites, in 16,515 force calls. The path repeats after 14.8 Å. DFT was run at 4 of its 8 tops, and at 1 of rival paths.", "highest_top": {"energy_above_the_free_gas_eV": {"r²SCAN+rVV10": 0.31, "rev-vdW-DF2": 0.43, "PBE0-D3(BJ)": 0.39, "r²SCAN": 0.4}, "r²SCAN+rVV10": {"it_is": "a converged saddle", "zero-point_energy_above_the_free_gas's_eV": 0.02, "gas's_wavenumbers_per_cm": [130, 190], "nearest_contacts_Å": "Ne···Se 2.84, Ne···Se 3.02, Ne···Ge 3.03, Ne···Se 3.06, Ne···Se 3.09, Ne···Ge 3.41", "gas's_Bader_charge": -0.06, "from_its_centre_to_the_untouched_film's_nearest_atom_Å": 2.62, "film's_largest_move_Å": "Se 0.50", "film's_strain_energy_eV": 0.17, "film's_bonds_changed": "none", "film's_atoms_within_4_Å_of_that_centre": "Se -2.20 0.19 1.78; Se 1.50 -0.98 -2.42; Ge 2.02 -2.22 -0.42; Se -0.13 3.05 -0.11; Se 0.26 -2.90 1.03; Ge -2.18 2.44 0.98; Se 3.32 -0.54 0.65; Ge 3.32 0.28 -1.58"}}, "barrier_to_diffusion_eV": {"r²SCAN+rVV10": 0.44, "rev-vdW-DF2": 0.52, "PBE0-D3(BJ)": 0.47, "r²SCAN": 0.45}, "the_step_across_that_top_in_r²SCAN+rVV10": {"gas's_move_Å": 4.5, "film's_largest_move_Å": 0.5, "smallest_ring_found_that_the_gas_passes_through": "our search found none, but can miss a large one", "top_above_the_minima_on_its_two_sides,_at_the_relaxations'_settings_eV": [0.39, 0.27]}}, "cell 3": {"search": "The potential tried 74 windows and relaxed 35 hops among 23 sites, in 16,786 force calls. The path repeats after 14.5 Å. DFT was run at 2 of its 2 tops, and at 6 of rival paths.", "highest_top": {"energy_above_the_free_gas_eV": {"r²SCAN+rVV10": 0.26, "rev-vdW-DF2": 0.38, "PBE0-D3(BJ)": 0.3, "r²SCAN": 0.34}, "r²SCAN+rVV10": {"it_is": "the highest of a few structures that were relaxed across the path, as no saddle converged near the proposed one", "zero-point_energy_above_the_free_gas's_eV": 0.02, "gas's_wavenumbers_per_cm": [90, 210], "nearest_contacts_Å": "Ne···Se 2.75, Ne···Se 2.86, Ne···Se 3.06, Ne···Se 3.35, Ne···Ge 3.54, Ne···Se 3.72", "gas's_Bader_charge": -0.05, "from_its_centre_to_the_untouched_film's_nearest_atom_Å": 2.49, "film's_largest_move_Å": "Se 0.45", "film's_strain_energy_eV": 0.13, "film's_bonds_changed": "none", "film's_atoms_within_4_Å_of_that_centre": "Se -0.92 -2.57 0.32; Se 0.68 2.66 0.81; Se 0.93 1.47 -2.52; Se 1.45 -1.63 -2.54; Ge -0.01 3.26 -1.36; Se -0.22 -1.25 3.50; Se 3.10 -1.77 1.40"}}, "barrier_to_diffusion_eV": {"r²SCAN+rVV10": 0.38, "rev-vdW-DF2": 0.48, "PBE0-D3(BJ)": 0.38, "r²SCAN": 0.39}, "the_step_across_that_top_in_r²SCAN+rVV10": {"gas's_move_Å": 8.0, "film's_largest_move_Å": 0.2, "smallest_ring_found_that_the_gas_passes_through": "Ge₁₁Se₁₁", "top_above_the_minima_on_its_two_sides,_at_the_relaxations'_settings_eV": [0.39, 0.37]}}, "cell 4": {"search": "The potential tried 73 windows and relaxed 40 hops among 36 sites, in 18,183 force calls. The path repeats after 19.5 Å. DFT was run at 5 of its 9 tops, and at 0 of rival paths.", "highest_top": {"energy_above_the_free_gas_eV": {"r²SCAN+rVV10": 0.35, "rev-vdW-DF2": 0.41, "PBE0-D3(BJ)": 0.41, "r²SCAN": 0.44}, "r²SCAN+rVV10": {"it_is": "the highest of a few structures that were relaxed across the path, as no saddle converged near the proposed one", "zero-point_energy_above_the_free_gas's_eV": 0.02, "gas's_wavenumbers_per_cm": [140, 190], "nearest_contacts_Å": "Ne···Se 2.77, Ne···Ge 2.87, Ne···Se 2.97, Ne···Se 3.11, Ne···Se 3.49, Ne···Se 3.53", "gas's_Bader_charge": -0.06, "from_its_centre_to_the_untouched_film's_nearest_atom_Å": 2.53, "film's_largest_move_Å": "Ge 0.47", "film's_strain_energy_eV": 0.17, "film's_bonds_changed": "none", "film's_atoms_within_4_Å_of_that_centre": "Se -2.54 -0.84 -0.71; Ge 1.91 1.75 1.24; Se 1.14 -2.53 1.07; Se -0.46 2.01 -2.32; Se 0.84 -1.96 -2.76; Se -1.22 -1.02 3.15; Ge -2.57 0.96 -2.23; Ge 0.96 -3.65 -1.05; Se 0.08 3.70 1.41"}}, "barrier_to_diffusion_eV": {"r²SCAN+rVV10": 0.49, "rev-vdW-DF2": 0.49, "PBE0-D3(BJ)": 0.48, "r²SCAN": 0.49}, "the_step_across_that_top_in_r²SCAN+rVV10": {"gas's_move_Å": 5.1, "film's_largest_move_Å": 0.4, "smallest_ring_found_that_the_gas_passes_through": "Ge₁₀Se₁₀", "top_above_the_minima_on_its_two_sides,_at_the_relaxations'_settings_eV": [0.21, 0.49]}}, "cell 5": {"search": "The potential tried 72 windows and relaxed 27 hops among 27 sites, in 9,701 force calls. The path repeats after 14.8 Å. DFT was run at 1 of its 9 tops, and at 0 of rival paths.", "highest_top": {"energy_above_the_free_gas_eV": {"r²SCAN+rVV10": 0.2, "rev-vdW-DF2": 0.24, "PBE0-D3(BJ)": 0.27, "r²SCAN": 0.29}, "r²SCAN+rVV10": {"it_is": "a converged saddle", "zero-point_energy_above_the_free_gas's_eV": 0.02, "gas's_wavenumbers_per_cm": [100, 190], "nearest_contacts_Å": "Ne···Se 2.78, Ne···Se 2.91, Ne···Se 3.04, Ne···Ge 3.60, Ne···Se 3.75, Ne···Ge 3.86", "gas's_Bader_charge": -0.04, "from_its_centre_to_the_untouched_film's_nearest_atom_Å": 2.5, "film's_largest_move_Å": "Se 0.37", "film's_strain_energy_eV": 0.12, "film's_bonds_changed": "none", "film's_atoms_within_4_Å_of_that_centre": "Se 0.06 1.84 -2.09; Se -1.85 -1.78 1.36; Se 2.09 -1.25 1.83; Ge 2.38 1.34 -2.35; Se 0.21 1.16 3.56; Ge 3.80 -0.51 0.40; Se -3.85 0.54 -0.62; Se 3.51 1.77 -0.27"}}, "barrier_to_diffusion_eV": {"r²SCAN+rVV10": 0.32, "rev-vdW-DF2": 0.31, "PBE0-D3(BJ)": 0.34, "r²SCAN": 0.33}, "the_step_across_that_top_in_r²SCAN+rVV10": {"gas's_move_Å": 6.1, "film's_largest_move_Å": 0.0, "smallest_ring_found_that_the_gas_passes_through": "Ge₁₀Se₁₀", "top_above_the_minima_on_its_two_sides,_at_the_relaxations'_settings_eV": [0.32, 0.31]}}}, "run_times": ["r²SCAN+rVV10 relaxation and vibrations of the free gas, in VASP (1 atoms): 50 s on 16 vCPUs (AMD EPYC).", "single points in r²SCAN+rVV10, then rev-vdW-DF2, then r²SCAN, then PBE0-D3(BJ), in VASP, 16 runs (1 to 103 atoms): 209 to 9,068 s each on 16 vCPUs (AMD EPYC, Intel Xeon).", "r²SCAN+rVV10 relaxation of the film alone, in VASP, 12 runs (102 atoms): 544 to 3,826 s each on 16 vCPUs (AMD EPYC, Intel Xeon).", "the search for sites and paths with the learned potential PET-MAD-S 1.6, 5 runs (103 atoms): 1,021 to 2,216 s each on 16 vCPUs (AMD EPYC, Intel Xeon).", "r²SCAN+rVV10 relaxation of the gas at a site, in VASP, 20 runs (103 atoms): 354 to 1,917 s each on 16 vCPUs (AMD EPYC, Intel Xeon).", "r²SCAN+rVV10 search for the saddle at a top, in VASP, 27 runs (103 atoms): 1,165 to 5,417 s each on 16 vCPUs (AMD EPYC, Intel Xeon).", "r²SCAN+rVV10 relaxations from both sides of the highest top, in VASP, 5 runs (103 atoms): 4,820 to 12,116 s each on 16 vCPUs (AMD EPYC, Intel Xeon).", "single points in r²SCAN+rVV10, in VASP, 10 runs (102 atoms): 757 to 1,830 s each on 16 vCPUs (AMD EPYC, Intel Xeon).", "r²SCAN+rVV10 vibrations of the gas in the held film, in VASP, 10 runs (103 atoms): 1,131 to 2,400 s each on 16 vCPUs (AMD EPYC, Intel Xeon)."]}